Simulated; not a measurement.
{"formula": "TlTaS3", "space_group": "Pnma", "property": "relaxed structure and ground state", "method": {"name": "BEEF-vdW", "program": "VASP 6.6.1", "in_general": "The crystal is relaxed with density functional theory in VASP, a plane-wave PAW code, using BEEF-vdW, a nonlocal van der Waals functional that was trained on molecules, solids and surfaces, with spin. DFT starts from a learned potential's guess (PET-MAD or PET-OMat) where that lies near the starting structure, and from the starting structure too where the guess goes far. A few collinear magnetic orders are tried wherever a moment survives, and the relaxation keeps the starting symmetry unless such an order lowers it. All this is at 0 K, for perfectly ordered crystals, without zero-point energy, spin–orbit coupling or a Hubbard U. VASP gives the energies, forces and stresses, and our own optimiser moves the atoms and the cell, with the stress corrected for the finite cutoff.", "caveats": ["Spin–orbit coupling, which is left out, may narrow or close this gap. In our tests on 202 insulators with thallium, pooled over methods from PBE and r²SCAN to hybrids and G₀W₀, it took 0.15 eV off the gap in the median, and up to 1.0."]}, "structure": {"cell": {"a": 9.543, "b": 3.543, "c": 14.755}, "sites": [["Tl", "4c", 0.0223, 0.25, 0.1709], ["Ta", "4c", 0.3415, 0.25, 0.9299], ["S", "4c", 0.2501, 0.25, 0.7891], ["S", "4c", 0.3027, 0.25, 0.4992], ["S", "4c", 0.4795, 0.25, 0.0968]], "relaxed_in": "BEEF-vdW", "starting_structure": "a measured one from the Crystallography Open Database", "before_relaxation": {"space_group": "Pnma", "cell": {"a": 9.228, "b": 3.503, "c": 14.209}, "sites": [["Tl", "4c", 0.0272, 0.25, 0.1708], ["Ta", "4c", 0.3393, 0.25, 0.9306], ["S", "4c", 0.2454, 0.25, 0.7854], ["S", "4c", 0.3105, 0.25, 0.5015], ["S", "4c", 0.4758, 0.25, 0.1]]}}, "values": {"volume_Å3_per_atom": 24.94, "density_g_per_cm3": 6.41, "formation_energy_eV_per_atom": -0.832, "band_gap_eV": 0.77, "least_direct_gap_eV": 0.77, "magnetic_order": "none"}, "measured": ["Measured at an unlisted temperature: a = 9.228 Å, b = 3.503 Å and c = 14.209 Å (Teske et al., Zeitschrift für anorganische und allgemeine Chemie 628, 1511, 2002; COD 1535386). The relaxed volume is 8.6% larger. In the measured cell, the relaxed fractional coordinates put every atom within 0.08 Å of its measured place."], "notes_on_the_results": {"notes": ["Relaxed TlTaS₃: space group Pnma, 20 atoms in the primitive cell, 24.94 Å³ per atom, 6.41 g/cm³", "Neighbours: Tl has 8 S at 3.20 to 3.51 Å and 2 Tl at 3.54 Å. Ta has 6 S (5 at 2.25 to 2.49 and 1 at 2.79 Å) [TaS₆ octahedron, uneven bonds, angles 79 to 100°]. S1 has 1 Ta at 2.25 Å and 4 Tl (2 at 3.20 and 2 at 3.30 Å). S2 has 2 Ta at 2.47 Å (92° apart) and 3 Tl (1 at 3.27 and 2 at 3.51 Å). S3 has 3 Ta (2 at 2.49 and 1 at 2.79 Å, the nearest two 91° apart) and 1 Tl at 3.45 Å. The shortest Ta–Ta distance is 3.54 Å.", "Formation energy: −0.832 eV per atom, from hcp Tl (space group P6_3/mmc), bcc Ta (space group Im-3m) and orthorhombic S₈ (space group Fddd).", "Magnetism: no moments survive from a start with parallel spins.", "Band gap (BEEF-vdW): 0.77 eV, direct, at a point near k = (0.16, 0, 0). Spin–orbit coupling, which is left out, may narrow or close this gap. In our tests on 202 insulators with thallium, pooled over methods from PBE and r²SCAN to hybrids and G₀W₀, it took 0.15 eV off the gap in the median, and up to 1.0. Here k is in the reciprocal axes of the conventional cell."]}, "run_times": {"this_calculation": ["VASP, BEEF-vdW single point, 2 runs (20 atoms): 2.0 min (12 k-points, spin-polarised, light settings) and 5.2 min (64 k-points) on 32 vCPUs (AMD EPYC).", "The learned potential PET-OMat, finite-difference Hessian to precondition DFT's relaxation, 2 runs (20 atoms): 10 s each on 4 vCPUs (AMD EPYC).", "VASP, BEEF-vdW relaxation, 2 runs (20 atoms): 8.7 min (42 k-points, 3 steps) and 9.7 min (20 k-points, 6 steps) on 32 vCPUs (AMD EPYC).", "VASP, BEEF-vdW single point with band energies (20 atoms, 42 k-points, bands at 106 k-points): 9.1 min on 32 vCPUs (AMD EPYC).", "Together these used 19 vCPU-hours."]}}